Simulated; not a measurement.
{"formula": "Ba3Ti2O7", "space_group": "Fmm2", "property": "point defect", "of": {"defect": "Mn on Ti's site"}, "method": {"name": "r²SCAN supercell at one k-point, searched from several starting structures in PBEsol, corrected for its size, and set against HSE06's band edges", "program": "VASP 6.6.1, with our DFT code for the band edges and the permittivity, and pydefect 0.10.1 for the correction", "known_error": "Twenty-nine levels of Ti to Cu, nearly all in tetrahedral semiconductors, were 0.2 eV from measured ones on average, but both in gaps of over 3.5 eV were 0.8 too high; formation energies were 0.5 eV off for Schottky and Frenkel pairs, nearly all in halides, and a like calculation of neutral oxygen vacancies was 0.8 eV off."}, "notes": ["Charges from +3 to −1 were calculated, in a supercell of 108 atoms whose images lie 12.1 Å apart. There, at one mean-value k-point, away from Γ, VASP relaxed 29 defect structures with PBEsol, and then, with r²SCAN, the best at each charge that the defect held. A relaxation stops, often at its first step in the second functional, once it is predicted to gain under 4 meV more in the first or 8 meV in the second, and that gain is counted. One that runs out of steps may have up to 50 meV left. The size correction (after Kumagai and Oba) uses a static permittivity of 27 to 50 by axis.", "Only the nearest neighbours are listed, so longer bonds may be left out.", "The remaining notes are on the crystal's structure and ground state.", "The gap in r²SCAN is typically 20 to 30% too narrow, by our tests."], "caution": "Some of these results are doubtful; see the notes after them.", "values": {"stable_charges": null, "transition_levels": null, "formation_energy_with_fermi_level_at_valence_band_top_eV": null, "formation_energy_with_fermi_level_in_mid_gap_eV": null}, "structure": {"cell": {"a": 5.697, "b": 21.234, "c": 5.714}, "sites": [["Ba", "4a", 0, 0, 0], ["Ba", "8c", 0, 0.1835, 0.0014], ["Ti", "8c", 0, 0.095, 0.4882], ["O", "4a", 0, 0, 0.5147], ["O", "8c", 0, 0.1861, 0.5142], ["O", "16e", 0.245, 0.0945, 0.2659]], "relaxed_in": "r²SCAN", "starting_structure": "a calculated one from the Materials Project"}, "ground_state": {"method": "r²SCAN", "program": "our DFT code", "energy_above_hull_meV_per_atom": 5, "magnetic_order": "none"}, "notes_on_the_results": {"notes": ["The band edges are HSE06's, by our DFT code, 3.9 eV apart. Aligned by the mean electrostatic potential, HSE06's valence-band top lies 0.72 eV below r²SCAN's, and its conduction-band bottom 0.43 eV above r²SCAN's, whose gap is 2.72 eV with the supercell's settings. Unless it is said below, a deep level stays put while those edges move, so its depth changes by that edge's shift.", "The defect's levels aren't settled, since at a charge of 0 a run didn't finish or didn't settle.", "The study goes on without counting those runs of the defect, so none of the numbers below is settled. As the Fermi level rises through the gap, the defect's charge goes from +3 to +1, then 0, then −1. (+3/+1) lies 0.24 eV above the valence-band top and 3.63 eV below the conduction-band bottom. It takes more than one electron at once, and there the charge +2 lies 0.42 eV higher. But the hole at +2 is taken to move with the valence-band top, and those at +3 aren't, in much the same structure, so a negative U isn't shown. (+1/0) lies 0.77 eV above the valence-band top and 3.10 eV below the conduction-band bottom. (0/−1) lies 2.42 eV above the valence-band top and 1.45 eV below the conduction-band bottom.", "At a charge of +3, it has 6 O at 1.70 to 2.19 Å, where Ti had 6 O at 1.89 to 2.15 Å. At a charge of +1, with two unpaired electrons and 85% of the atoms' spin on one Mn, it has 6 O at 1.78 to 2.17 Å, where Ti had 6 O at 1.89 to 2.15 Å. At a charge of 0, with three unpaired electrons and 95% of the atoms' spin on one Mn, it has 6 O at 1.88 to 2.06 Å, where Ti had 6 O at 1.89 to 2.15 Å. At a charge of −1, with four unpaired electrons and 94% of the atoms' spin on one Mn, it has 6 O at 1.92 to 2.13 Å, where Ti had 6 O at 1.89 to 2.15 Å.", "Formation energy, not settled: 0.34 eV with the Fermi level in mid-gap (−0.92 eV at the valence-band top and −1.11 eV at the conduction-band bottom), under the conditions of growth that favour the defect most, with chemical potentials, counted from the elements at 0 K, of −5.02 eV for Mn and −8.88 eV for Ti, in equilibrium with solid Ba₂TiO₄ from the Materials Project and solid Ba₂MnTiO₆ from our own calculations. Where the energy is below zero, the defect would form until it had moved the Fermi level. These energies put the crystal 5 meV per atom above its competing phases of other formulas, which is within the functional's error, so it is taken as level with them, which narrows the chemical potentials' range or fixes them.", "At a charge of −1 the defect can capture a hole from the valence-band top, which frees 2.42 eV. Its luminescence isn't settled, since its levels aren't, so these numbers are only for information. The atoms then move, by 2.1 amu^½ Å in mass-weighted distance, and give 1.14 eV to phonons, so the emission peaks at 1.28 eV. Of that relaxation, 0.29 eV is the correction for the cell's size, mostly for the ions' polarisation beyond it. The motion and its forces are only those within the cell. By the forces that set off that motion, the phonons' mean energy is 65 meV, and so the Huang–Rhys factor is 18. That makes the band 0.64 eV wide at half its height in the cold, and 0.70 eV at 300 K. The two states' parabolas cross 0.36 eV up, which is the classical barrier to capture without light. Any error in HSE06's gap passes into these energies.", "At a charge of +1, 0 and −1 at least one starting structure didn't settle, or rearranged the whole cell, and is left out. Where Mn has a partly filled d or f shell, its levels are less sure, since r²SCAN misplaces such a shell. That near the valence-band top, and at so high a charge, (+3/+1) may not lie in the gap at all, given the error of the correction for the cell's size. Not every starting structure settled in the search for a distortion that traps an electron at a charge of +3, so a lower state at a charge of +2 may have been missed."]}, "run_times": {"this_property": ["Our DFT code, r²SCAN single point (12 atoms, 64 k-points): 15 s on 4 vCPUs (Intel Xeon Platinum 8375C).", "Our DFT code, HSE06 single point with band energies (12 atoms, 64 k-points, bands at 2 k-points): 19 min on 16 vCPUs (AMD EPYC).", "Our DFT code, r²SCAN single point with band energies (12 atoms, 135 k-points, bands at 4 k-points): 16 s on 4 vCPUs (AMD EPYC).", "Our DFT code, r²SCAN DFPT Γ-point phonons, permittivity and Born charges with their ground state (12 atoms, 96 k-points, further k-points of its own for the field's response): 36 s on 16 vCPUs (AMD EPYC).", "pydefect, finite-size charge corrections, 26 runs: 2 to 3 s each on 4 vCPUs, summing to 58 s.", "Its runs, timed or not, include those on the perfect crystal, and any on an element, but not those behind its hull of competing phases."]}}